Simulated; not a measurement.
{"formula": "Cs2Cu3F8", "space_group": "C2/m", "property": "effective masses", "method": {"name": "r²SCAN without spin–orbit coupling or phonons, as the bare bands' conductivity masses, averaged over each edge's carriers at 300 K", "program": "The DFT code and BoltzTraP2 26.3.1"}, "notes": ["A carrier's mass is the harmonic mean over directions.", "The distance to the next band is the least at one k-point, among the states within 0.1 eV of the edge.", "The masses are averaged over magnetic domains.", "The moments are held in their order, which a real crystal may have lost at 300 K. Another order, even of nearly the same energy, can halve or double a heavy mass.", "Values are capped at 50 mₑ. A heavier mass is only rough, and the interpolation's noise can make it far too light.", "The remaining notes are on the crystal's structure and ground state.", "r²SCAN can choose the wrong magnetic order, or give one to a crystal that really has none."], "caution": "Some of these results are doubtful; see the notes after them.", "values": {"electron_mass_mₑ": "over 50", "electron_masses_by_direction_mₑ": {"along a": 43, "along b": "over 50", "normal to the ab plane": "over 50"}, "electron_density_of_states_mass_mₑ": 19, "effective_density_of_conduction_states_at_300_K_per_cm3": 2e+21, "distance_to_the_next_conduction_band_of_its_spin_eV": 0.13, "hole_mass_mₑ": "over 50", "hole_masses_by_direction_mₑ": {"at 3° from c": 40, "at 3° from the normal to the bc plane": "over 50", "along b": "over 50"}, "hole_density_of_states_mass_mₑ": 25, "effective_density_of_valence_states_at_300_K_per_cm3": 3.1e+21, "distance_to_the_next_valence_band_of_its_spin_eV": 0.0}, "structure": {"cell": {"a": 11.887, "b": 5.859, "c": 6.84, "beta": 105.12}, "sites": [["Cs", "4i", 0.3051, 0, 0.8331], ["Cu", "2a", 0, 0, 0], ["Cu", "4h", 0, 0.2486, 0.5], ["F", "4i", 0.105, 0, 0.486], ["F", "4i", 0.3919, 0, 0.4803], ["F", "8j", 0.0502, 0.2243, 0.846]], "relaxed_in": "r²SCAN", "starting_structure": "a calculated one from the Alexandria database"}, "ground_state": {"method": "r²SCAN", "program": "dft", "energy_above_hull_meV_per_atom": 60, "magnetic_order": "antiferromagnetic"}, "notes_on_the_results": {"notes": ["Electrons: 43.3 mₑ along a, 69 along b and 3300 normal to the ab plane, with a harmonic mean of 79. Their density-of-states mass, with all bands and valleys, is 18.6 mₑ. At the edge's own wavevector, the next band of its spin lies 0.20 eV higher. Among the states within 0.1 eV of the edge, that vertical distance falls to about 0.13 eV.", "Holes: 40.0 mₑ at 3° from c, 360 at 3° from the normal to the bc plane and 760 along b, with a harmonic mean of 100. Their density-of-states mass, with all bands and valleys, is 24.7 mₑ. At the edge's own wavevector, the next band of its spin lies 0.07 eV lower. Among the states within 0.1 eV of the edge, that vertical distance falls to zero.", "The gap of these bands, 1.28 eV, is well under HSE06's, 4.49, but HSE06 can overstate the gaps of such compounds, so either may be the nearer.", "The magnetic cell is twice as large as the crystal's primitive cell. That folds the bands, so the next band can be the same one, brought from another wavevector.", "The remaining notes are on the crystal's structure and ground state.", "Without a U, the gap in r²SCAN of a compound with moments on an open d shell can be several times too narrow."], "on_the_method": {"known_error": "We have no test on magnets or on bands as narrow as its electrons' and holes', whose masses depend strongly on the functional, and whose real carriers often hop as small polarons."}}, "run_times": {"this_property": ["r²SCAN single point with band energies, 5 runs (26 atoms, 120 k-points, spin-polarised): from 31 s (bands at 1 k-point) to 3.2 min (bands at 320 k-points) on 16 vCPUs, summing to 9.1 min.", "BoltzTraP2, band interpolation and Boltzmann transport (26 atoms, 10 bands, 313 irreducible k-points): 3 s on 4 vCPUs (AMD EPYC).", "Together these used 2.4 vCPU-hours."]}}